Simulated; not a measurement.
{"formula": "BP", "space_group": "F-43m", "property": "a dopant's or impurity's charge states, levels and formation energy", "of": {"defect": "Ga on B's site"}, "series": ["Guests on B's site in BP (F-43m)", "Ga on B's site in different crystals"], "results": {"r²SCAN": {"method": {"name": "r²SCAN supercell at one k-point, searched from several starting structures in PBEsol, corrected for its size, and set against HSE06's band edges, with the energies of the states that are stable or nearly so from a larger supercell of 128 atoms at four k-points", "program": "VASP 6.6.1 for the supercells and the alignment of the band edges, and our DFT code for the host's permittivities, gap in HSE06 and competing phases, with our own scripts for the search, the relaxations and the size correction", "known_error": "As it's run here, against 16 measured levels of s and p elements on a site (12 in Si or Ge), this method was 0.09 eV off on average, or 7% of the gap (34% at worst), where guessing mid-gap is 31% off. That passed our mark. It gave no value for 2 more. The tests of the method as it's run here weren't blind: the calculation, and our rules for which values count, were refined after results on those cases had been seen, though nothing was fitted to them. Formation energies were checked only for 8 interstitial 3d metals in Si, and were 0.43 eV (16%) from measured ones on average, and mostly too low.", "formation_energies": "They are VASP's, all lowered by 0.02 eV, which is our DFT code's difference from it on single points at a charge of 0, each with its own elements. That is because VASP's PAW files here are lighter."}, "values": {"host_band_gap_in_HSE06_eV": 1.96, "stable_charges": [0], "transition_levels": [], "formation_energy_with_fermi_level_at_valence_band_top_eV": {"0": 2.12}, "formation_energy_with_fermi_level_in_mid_gap_eV": 2.12, "growth_for_these_energies": {"favours_the_defect": "most", "chemical_potentials_from_elements_at_0_K_eV": {"Ga": -0.35, "B": -0.26}, "in_equilibrium_with": ["solid GaP from the Materials Project"]}}, "bader_charges": {"method": "Bader's partition of r²SCAN's density in our DFT code, on VASP's structures and spins, in units of e. They are usually much smaller than formal charges.", "by_the_cell's_charge": {"0": {"guest": 0.8, "atom_that_it_replaces": 0.67, "nearest_neighbours": [{"element": "P", "count": 4, "mean_charge": -0.84, "in_the_perfect_crystal": -0.67}]}}}, "second_code": {"method": "Our DFT code repeated the stable states in r²SCAN as single points on VASP's structures and spins, with its own PAW files and its own energies of the elements. It then searched each for a lower electronic state, with the spin free and the atoms held. The structures, the band edges, any change in a larger supercell and any hydrogen-like estimate are taken from the first calculation, so those aren't checked.", "formation_energy_from_the_elements_in_mid_gap": {"VASP_eV": 2.05, "dft_eV": 2.03, "difference_as_percent": -0.8}, "search_by_charge": {"0": "It found no state more than 0.05 eV lower."}}}, "HSE06": {"method": {"name": "HSE06 supercell at one k-point, with the atoms relaxed from where r²SCAN left them after a search in PBEsol, and corrected for its size, with r²SCAN's changes of energy in a larger supercell of 128 atoms at four k-points", "program": "Our DFT code, after the semilocal runs in VASP 6.6.1, with our own scripts for the search, the relaxations and the size correction", "known_error": "As it's run here, against 18 measured levels of s and p elements on a site (13 in Si or Ge), this method was 0.08 eV off on average, or 9% of the gap (36% at worst), and mostly too high, where guessing mid-gap is 32% off. That passed our mark. The tests of the method as it's run here weren't blind: the calculation, and our rules for which values count, were refined after results on those cases had been seen, though nothing was fitted to them."}, "values": {"host_band_gap_eV": 1.96, "stable_charges": [0], "transition_levels": []}}, "DD-RSH-CAM": {"method": {"name": "DD-RSH-CAM supercell at one k-point, with the atoms relaxed from where r²SCAN left them after a search in PBEsol, and corrected for its size, with r²SCAN's changes of energy in a larger supercell of 128 atoms at four k-points", "program": "Our DFT code, after the semilocal runs in VASP 6.6.1, with our own scripts for the search, the relaxations and the size correction", "known_error": "As it's run here, against 16 measured levels of s and p elements on a site (13 in Si or Ge), this method was 0.10 eV off on average, or 10% of the gap (42% at worst), and mostly too high, where guessing mid-gap is 31% off. That passed our mark. It gave no value for 2 more. The tests of the method as it's run here weren't blind: the calculation, and our rules for which values count, were refined after results on those cases had been seen, though nothing was fitted to them."}, "values": {"host_band_gap_eV": 1.95, "stable_charges": [0], "transition_levels": []}}}, "agreement": "The functionals r²SCAN, HSE06 and DD-RSH-CAM agree that this defect stays neutral, with no donor or acceptor level. These results aren't independent: the hybrids start from r²SCAN's structures and spins, or from each other's, and try no other charge, and r²SCAN takes HSE06's band edges.", "formation_energy_from_the_elements_in_mid_gap": {"about": "The guest comes from its element at 0 K, and any atom that it replaces returns to its own, so no compound limits their chemical potentials. The Fermi level is in the middle of HSE06's gap, and each method has its own lowest charge there. The elements have r²SCAN's structures and magnetic orders in each method, but for weak moments and moves worth under 0.05 eV, and any change that r²SCAN found in a larger supercell is added in each. Unless it's noted otherwise, the r²SCAN and rev-vdW-DF2 values are VASP's, shifted by our DFT code's difference from it on single points in r²SCAN. The HSE06 value comes from the same code and supercells as its levels, with no dispersion forces. The rev-vdW-DF2 value comes from single points in VASP on r²SCAN's structures and spins, at each charge within 0.5 eV of the lowest in r²SCAN. HSE06's and rev-vdW-DF2's formation energies haven't been checked against measurements.", "r²SCAN": {"program": "VASP, shifted towards our DFT code", "charge": 0, "energy_eV": 2.03}, "HSE06": {"program": "our DFT code", "charge": 0, "energy_eV": 2.04, "by_charge_with_fermi_level_at_valence_band_top_eV": {"0": 2.04}}, "rev-vdW-DF2": {"program": "VASP, shifted towards our DFT code", "charge": 0, "energy_eV": 2.12}, "agreement": {"on_the_sign": "they agree", "spread_eV": 0.09, "spread_as_percent_of_the_mean_size": 4}}, "explaining_quantities": {"about": "These are for the first supercell, and the charges that came out stable, except those whose energy is only an estimate. Each functional relaxes from the last one's structure, and stops once it's predicted to gain under 8 meV more (16 in r²SCAN, after its first step), so distances may be a few hundredths of an Å off its own minimum, or still the last one's. One k-point can split bonds that should be equal, by as much as 6% for a soft centre in a narrow gap, and so a splitting of that size doesn't show a real distortion. A guest's move off its site may be false too. Orbitals are Kohn–Sham ones at the supercell's one k-point, which misses the band edges, and count from that functional's own valence-band top with no correction for the cell's charge, so they aren't transition levels. The nearest atoms needn't all be bonded.", "host_band_edges_on_r²SCAN's_structure_with_the_mean_potentials_aligned": {"r²SCAN": {"valence_band_top_eV": 0.0, "conduction_band_bottom_eV": 1.44}, "HSE06": {"valence_band_top_eV": -0.38, "conduction_band_bottom_eV": 1.58}}, "host_static_permittivity_in_r²SCAN_principal_values": [8.8, 8.8, 8.8], "r²SCAN": {"moments_and_shares": "within VASP's atomic spheres", "nearest_atoms_of_the_replaced_atom_Å": {"P": [1.96, 1.96, 1.97, 1.97]}, "by_charge": {"0": {"nearest_atoms_Å": {"P": [2.17, 2.17, 2.17, 2.17]}, "guest_off_its_site_Å": 0.02, "largest_move_of_a_host_atom_Å": 0.22, "the_cell's_moment_μB": 0, "highest_filled_orbital": {"eV": -0.13, "percent_on_the_guest": 7}, "lowest_empty_orbital": {"eV": 2.0, "percent_on_the_guest": 5}}}}, "HSE06": {"moments_and_shares": "Hirshfeld's and Voronoi's, in our DFT code", "nearest_atoms_of_the_replaced_atom_Å": {"P": [1.96, 1.96, 1.97, 1.97]}, "by_charge": {"0": {"nearest_atoms_Å": {"P": [2.18, 2.18, 2.19, 2.19]}, "guest_off_its_site_Å": 0.02, "largest_move_of_a_host_atom_Å": 0.23, "the_cell's_moment_μB": 0, "highest_filled_orbital": {"eV": -0.21, "percent_on_the_guest": 5}, "lowest_empty_orbital": {"eV": 2.53, "percent_on_the_guest": 2}}}}, "DD-RSH-CAM": {"moments_and_shares": "Hirshfeld's and Voronoi's, in our DFT code", "nearest_atoms_of_the_replaced_atom_Å": {"P": [1.96, 1.96, 1.97, 1.97]}, "by_charge": {"0": {"nearest_atoms_Å": {"P": [2.18, 2.18, 2.19, 2.19]}, "guest_off_its_site_Å": 0.02, "largest_move_of_a_host_atom_Å": 0.23, "the_cell's_moment_μB": 0, "highest_filled_orbital": {"eV": -0.2, "percent_on_the_guest": 5}, "lowest_empty_orbital": {"eV": 2.51, "percent_on_the_guest": 2}}}}}, "structure": {"host": {"relaxed_in": "r²SCAN", "relaxed_by": "our DFT code", "cell": {"a": 4.536}, "sites": [["B", "4a", 0, 0, 0], ["P", "4c", 0.25, 0.25, 0.25]], "starting_structure": "a measured one from the Crystallography Open Database"}, "defect_in_r²SCAN": {"supercell_vectors_Å": [[-6.804, 0.0, 6.804], [0.0, 6.804, 6.804], [-6.804, 6.804, 0.0]], "the_16_nearest_atoms_from_the_guest_by_charge_Å": {"0": [["P", 1.25, 1.25, 1.27], ["P", -1.25, -1.25, 1.27], ["P", 1.26, -1.26, -1.24], ["P", -1.26, 1.26, -1.24], ["B", 0.01, -2.3, -2.27], ["B", -0.01, 2.3, -2.27], ["B", -2.3, 0.01, -2.27], ["B", 2.3, -0.01, -2.27], ["B", -2.29, 2.29, 0.02], ["B", 2.29, -2.29, 0.02], ["B", 2.29, 2.3, 0.03], ["B", -2.29, -2.3, 0.03], ["B", 0.0, 2.29, 2.31], ["B", 2.29, 0.0, 2.31], ["B", -2.29, 0.0, 2.31], ["B", 0.0, -2.29, 2.31]]}}}, "notes": {"on all the methods": ["Charges from +2 to −2 were calculated, in a supercell of 54 atoms whose images lie 9.6 Å apart. There, at one mean-value k-point, away from Γ, VASP relaxed 19 defect structures with PBEsol, and then, with r²SCAN, the best at each charge that the defect held. A relaxation stops, often at its first step in the second functional, once it is predicted to gain under 4 meV more in the first or 8 meV in the second (16 after its first step), and that gain is counted. One that runs out of steps may have up to 50 meV left. The size correction (after Kumagai and Oba) uses a static permittivity of 8.8. Of the structures in PBEsol, 4 began from random distortions, at a charge of 0. Where PBEsol left other forms near the best there, the lowest few were relaxed in r²SCAN too. That stage found no clearly lower state that is counted.", "An electron that might trap itself beside it wasn't sought.", "Only the nearest neighbours are listed, so longer bonds may be left out.", "Every value leaves out spin–orbit coupling, which in r²SCAN hardly changes the host's gap.", "The host was relaxed with its symmetry kept. On a coarser k-mesh that both codes took, VASP's gap with the supercell's PAW files differs from our DFT code's in HSE06 by −0.009 eV (−0.5%), and in DD-RSH-CAM by +0.012 eV (+0.6%).", "DD-RSH-CAM's share of exact exchange comes from the electronic permittivity in r²SCAN, and wasn't made self-consistent. Fitted to the screening in the random-phase approximation on r²SCAN's bands, its inverse range is 1.42 Å⁻¹.", "The search can still miss a lower structure. In 91 settled defects of a random sample, twelve further random starting structures at each charge that they held lowered the least energy at some Fermi level by over 0.1 eV in 11, in r²SCAN's first supercell. The median of those falls was 0.4 eV (17% of the gap), and the largest 1.9 eV. Counting unstable charges too, 27 of 424 states fell by over 0.1 eV. This record's values include no such further random structures.", "To scale any error here, 0.1 eV is 5.1% of this crystal's gap in HSE06. The tests and other runs of ours that the methods' notes cite mostly used earlier builds of the programs."], "on r²SCAN": ["Aligned by the mean electrostatic potential, HSE06's valence-band top lies 0.38 eV below r²SCAN's, and its conduction-band bottom 0.14 eV above r²SCAN's, whose gap is 1.44 eV with the supercell's settings. Unless it is said below, a deep level stays put while those edges move, so its depth changes by that edge's shift.", "With r²SCAN, VASP also relaxed the states that are stable or nearly so in a larger supercell, of 128 atoms whose images lie 12.8 Å apart, and corrected them likewise. That changed their energies by −0.20 eV at 0. In that cell they and the perfect crystal were last relaxed with four k-points in place of one, which by itself changed their energies by up to 0.01 eV. The results include those changes, while the structures are the first cell's. Any other charge takes the change of the nearest one that was repeated. Counting from the valence-band top, the first cell alone gave no level in the gap. A still larger cell might move the formation energy by up to as much again, either way.", "The defect is neutral at every Fermi level, with no level in the gap.", "At a charge of 0, it has 4 P at 2.17 Å, where B had 4 P at 1.96 Å.", "The chemical potentials rest on energies at 0 K in r²SCAN, by our DFT code, of the elements, the host and any competing phases, each relaxed within its symmetry and searched for lower magnetic states in small cells. Those phases were picked from lists of known and predicted crystals by earlier calculations and learned potentials' estimates, so one may have been missed. Unmeasured cells that seem to be only the host with a little of the guest weren't counted.", "The formation energy depends only on the difference between the two chemical potentials, and other pairs may give the same."], "on HSE06": ["Our DFT code then relaxed the perfect cell and one of the defect's structures in HSE06, on the same lattice. The perfect cell's atoms hardly moved. The valence-band top is the perfect cell's highest level, moved by HSE06's step from its k-point to the true top, and the gap of 2.0 eV is HSE06's by our DFT code.", "At each structure's end our DFT code searched for a lower electronic state, with the net spin free. The atoms were held in that search, so it can miss a state that is lower only once they have moved. For the states that count it found none more than 0.03 eV lower.", "With r²SCAN, VASP also relaxed the states that are stable or nearly so in a larger supercell, of 128 atoms whose images lie 12.8 Å apart, and corrected them likewise. That changed their energies by −0.20 eV at 0. In that cell they and the perfect crystal were last relaxed with four k-points in place of one, which by itself changed their energies by up to 0.01 eV. HSE06 wasn't run in that cell, and its energies at those charges are given the same changes. Any other charge takes the change of the nearest one that was repeated.", "The defect is neutral at every Fermi level, with no level found in the gap. No positive state was found to be stable in the gap. No negative state was found to be stable in the gap.", "Counting from the valence-band top, the study from r²SCAN's energies, in the same gap, has no level in the gap.", "At a charge of 0, it has 4 P at 2.19 Å, where B had 4 P at 1.96 Å.", "The defect's own relaxation in HSE06 gained 0.00 eV at 0."], "on DD-RSH-CAM": ["Our DFT code then relaxed the perfect cell and one of the defect's structures in DD-RSH-CAM, on the same lattice. The perfect cell's atoms hardly moved. The valence-band top is the perfect cell's highest level, moved by DD-RSH-CAM's step from its k-point to the true top, and the gap of 2.0 eV is DD-RSH-CAM's by our DFT code. DD-RSH-CAM's share of exact exchange falls from 100% at short range to 11% at long range, which is the inverse of the crystal's electronic permittivity, and is half way between at 0.3 Å.", "At each structure's end our DFT code searched for a lower electronic state, with the net spin free. The atoms were held in that search, so it can miss a state that is lower only once they have moved. For the states that count it found none more than 0.03 eV lower.", "With r²SCAN, VASP also relaxed the states that are stable or nearly so in a larger supercell, of 128 atoms whose images lie 12.8 Å apart, and corrected them likewise. That changed their energies by −0.20 eV at 0. In that cell they and the perfect crystal were last relaxed with four k-points in place of one, which by itself changed their energies by up to 0.01 eV. DD-RSH-CAM wasn't run in that cell, and its energies at those charges are given the same changes. Any other charge takes the change of the nearest one that was repeated.", "The defect is neutral at every Fermi level, with no level found in the gap. No positive state was found to be stable in the gap. No negative state was found to be stable in the gap.", "Counting from the valence-band top, the study from r²SCAN's energies, in HSE06's gap of 2.0 eV, has no level in the gap.", "At a charge of 0, it has 4 P at 2.18 Å, where B had 4 P at 1.96 Å.", "The defect's own relaxation in DD-RSH-CAM gained 0.01 eV at 0."]}, "run_times": ["HSE06 single point, with a search for lower states, in our DFT code (54 atoms): 9 s on one H200.", "HSE06 relaxation, with a search for lower states, in our DFT code, 2 runs (54 atoms): 10 to 11 s each on one H200.", "HSE06 band edges of the host in our DFT code (2 atoms): 4 s on 16 vCPUs (AMD EPYC).", "DD-RSH-CAM single point, with a search for lower states, in our DFT code (54 atoms): 12 s on one H200.", "DD-RSH-CAM relaxation, with a search for lower states, in our DFT code, 2 runs (54 atoms): 9 to 14 s each on one H200.", "DD-RSH-CAM band edges of the host in our DFT code (2 atoms): 5 s on 16 vCPUs (AMD EPYC).", "HSE06 single point of a reference in our DFT code, 2 runs (4 to 12 atoms): 18 to 23 s each on 8 vCPUs (AMD EPYC).", "r²SCAN single point, with a search for lower states, in our DFT code, 2 runs (54 atoms): 20 to 22 s each on 8 vCPUs (AMD EPYC, Intel Xeon).", "r²SCAN single point of a reference in our DFT code, 2 runs (4 to 12 atoms): 5 to 6 s each on 8 vCPUs (AMD EPYC)."]}